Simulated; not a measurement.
{"formula": "Nd2BiN", "space_group": "P4/nmm", "property": "Bader charges", "method": {"name": "r²SCAN+rVV10, with Bader's analysis of the density", "program": "our DFT code", "known_error": "In our tests on ten compounds of lanthanides with 4f in the core, our DFT code's charge on the lanthanide was 0.03 to 0.08 e higher than VASP's, and no other element's differed by more."}, "notes": ["Sites are numbered by element in the order of the structure's list, and are given only where an element's atoms differ by 0.05 e or more.", "A Bader charge is not an oxidation state: in a salt it's usually smaller, and in an alloy it also counts how the atoms share the space.", "Our own script averages the atoms' charges, and gives any maximum of the density on a bond between two like atoms of a non-metal or metalloid to those atoms.", "Electrons between the atoms, as in an electride, count as an atom's unless the density has a maximum there.", "The values leave out spin–orbit coupling.", "The remaining notes are on the crystal's structure and ground state.", "Nd is calculated as trivalent, with its 4f electrons held in the core, so their moment and levels are left out. Its PAW file is pslibrary's, regenerated with an added f projector that was set by agreement with VASP.", "The ground state's values with spin–orbit coupling are our DFT code's without it, plus the changes that VASP finds in r²SCAN, since our DFT code can't add it with our PAW files that hold 4f electrons in the core."], "caution": "The crystal's structure or ground state is in some doubt; see the notes after the results.", "values": {"mean_charges_e": {"Nd": 1.7, "Bi": -1.6, "N": -1.81}, "charges_of_unlike_sites_e": {"Nd1": 1.76, "Nd2": 1.65}, "mean_basin_volumes_Å3": {"Nd": 20.6, "Bi": 47.0, "N": 15.3}}, "structure": {"origin_choice": 2, "cell": {"a": 4.705, "c": 9.347}, "sites": [["Nd", "2a", 0.75, 0.25, 0], ["Nd", "2c", 0.25, 0.25, 0.3262], ["Bi", "2c", 0.25, 0.25, 0.6942], ["N", "2c", 0.25, 0.25, 0.0826]], "relaxed_in": "r²SCAN+rVV10", "starting_structure": "a calculated one from the Materials Project"}, "ground_state": {"method": "r²SCAN+rVV10", "program": "our DFT code", "energy_above_hull_meV_per_atom": 10, "magnetic_order_without_4f_moments": "none"}, "notes_on_the_results": {"notes": ["The remaining notes are on the crystal's structure and ground state.", "The ground state's bands, in r²SCAN+rVV10, touch or overlap only slightly, and that functional can close a real gap."]}, "run_times": {"this_property": ["Our DFT code, r²SCAN+rVV10 single point with Bader charges (8 atoms, 432 k-points): 28 s on 4 vCPUs (AMD EPYC)."]}}